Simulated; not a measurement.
{"conductor": "IrAl (CsCl type)", "space_group": "Pm-3m (221)", "shape": "a free-standing wire along [111]", "atoms_in_the_bare_cut's_repeat": "Al37Ir37", "nominal_diameter_nm_at_r²SCAN's_lattice": 1.56, "series": ["The wires of IrAl (CsCl type) along [111]"], "about": "The ballistic conductance counts the channels that are open along the current, with the atoms at rest. It's the most that this perfect periodic structure could pass, with ideal contacts, and isn't a resistivity: a real line conducts far less once it's longer than a mean free path, and roughness can scatter its surface's states most.", "method": "Plane-wave PAW DFT in VASP, in r²SCAN, PBEsol, RPBE and PBEsol+SOC, at 450 eV, with the datasets Al and Ir, about 11 Å of vacuum and no dipole correction. The structure is r²SCAN's, and in PBEsol and RPBE it's scaled evenly to that method's own bulk volume, without being relaxed again. PBEsol+SOC adds spin–orbit coupling to PBEsol's converged potential, without further self-consistency. The self-consistent run, which gives the work function, has a Gaussian smearing of 0.06 eV, and k-points that span 60 Å or more. In its fixed potential we took the bands and their slopes at 39 k-points in r²SCAN, on a mesh that is 3 times as fine near the Fermi level. Our own script then continued each level linearly across its cell of that mesh, found the chemical potential at 300 K, and averaged the number of open channels over the electrons' energies. The bulk's values are calculated likewise, along the same direction. The nominal diameter and cross-section are those of a cylinder that holds the conductor's atoms at the bulk's mean volume for an atom. The excess energy is at 0 K, over as much of the bulk crystal as its atoms make. 1 fΩ m² is 10⁻¹⁵ Ω m², and one quantum is 77.5 µS.", "structure_found_by": "Of the round cuts of about this diameter through the crystal, we took the one that breaks the fewest bonds for its girth and keeps near the formula, by a count of bonds and not by DFT. It keeps r²SCAN's bulk lattice along its axis, in the shortest repeat. PBEsol relaxed all its atoms, both as cut and from a shaken start with no symmetry. The shaken one ended no lower, to within 18 meV, so r²SCAN then relaxed the other. Longer repeats and other packings weren't searched, so it needn't be the lowest form, and a real wire might reconstruct or break up. r²SCAN's relaxation has 0.1 eV of smearing, and k-points that span 40 Å or more. With those it also tried a start with parallel moments and one with mixed signs. No moment of 0.1 μB stayed that lowers the cell by 3 meV, so the final runs start with no spin.", "tests": "Our sums gave free electrons' exact conductance within 1% in one, two and three dimensions, but they can miscount at a node or a small gap, usually upwards, unless the mesh there is very fine. Several metals' bulk conductances are within about 1% of those that a second code, our DFT code, gave by another method, and CoSi's and CuAl2's within 3%. A finer mesh moved most tested bulks' by at most about 1%. In six wires, of Cu, Ru, Mo, NiAl, CoSi and NbAs, a cutoff of 600 eV, 5 Å more vacuum or denser k-points in the self-consistent run moved r²SCAN's conductance by at most 1.3%, its excess energy by 0.2% and its work function by 0.09 eV (2%). Two other settings matter more. ", "lab_check": "The conductance hasn't been checked against measurements. The work functions missed our check, on 24 clean faces of ten elements, in films of 1.5 nm or more, against Derry, Kern and Worth's recommended values (as arXiv:1902.07811 quotes them). On average r²SCAN's were 0.28 eV (5.9%) off, PBEsol's 0.20 eV (4.2%) and RPBE's 0.41 eV (8.7%), mostly too low, where our mark was 5%. Their changes between faces were 38 to 43% off, against a mark of 35%, though about 89% had the right sign.", "results": {"r²SCAN": {"ballistic_conductance_along": {"[111]": {"in_quanta_of_2e2_over_h": 9.35, "per_area_of_the_cross_section_per_fOhm_m2": 0.379, "the_bulk's_per_fOhm_m2": 0.308, "over_the_bulk's": 1.23, "quanta_with_the_chemical_potential_shifted_by_eV": {"-0.2": 7.56, "-0.1": 10.4, "+0.1": 8.45, "+0.2": 7.97}, "conductivity_over_the_bulk's_if_all_states_had_one_lifetime": 0.544}}, "density_of_states_at_the_chemical_potential_per_eV_and_atom_of_the_conductor": 0.381, "the_bulk's_density_of_states": 0.181, "work_function_eV": 5.05, "excess_energy_eV_per_atom": 0.519, "excess_energy_per_nominal_surface_J_m2": 2.42}, "PBEsol": {"lengths_scaled_by": 0.9989, "ballistic_conductance_along": {"[111]": {"in_quanta_of_2e2_over_h": 9.97, "per_area_of_the_cross_section_per_fOhm_m2": 0.404, "the_bulk's_per_fOhm_m2": 0.325, "over_the_bulk's": 1.25, "quanta_with_the_chemical_potential_shifted_by_eV": {"-0.2": 7.01, "-0.1": 10.1, "+0.1": 8.66, "+0.2": 8.02}, "conductivity_over_the_bulk's_if_all_states_had_one_lifetime": 0.539}}, "density_of_states_at_the_chemical_potential_per_eV_and_atom_of_the_conductor": 0.411, "the_bulk's_density_of_states": 0.194, "work_function_eV": 5.06, "excess_energy_eV_per_atom": 0.528, "excess_energy_per_nominal_surface_J_m2": 2.47}, "RPBE": {"lengths_scaled_by": 1.0122, "ballistic_conductance_along": {"[111]": {"in_quanta_of_2e2_over_h": 9.92, "per_area_of_the_cross_section_per_fOhm_m2": 0.392, "the_bulk's_per_fOhm_m2": 0.325, "over_the_bulk's": 1.2, "quanta_with_the_chemical_potential_shifted_by_eV": {"-0.2": 7.0, "-0.1": 10.1, "+0.1": 8.33, "+0.2": 7.42}, "conductivity_over_the_bulk's_if_all_states_had_one_lifetime": 0.495}}, "density_of_states_at_the_chemical_potential_per_eV_and_atom_of_the_conductor": 0.466, "the_bulk's_density_of_states": 0.21, "work_function_eV": 4.85, "excess_energy_eV_per_atom": 0.437, "excess_energy_per_nominal_surface_J_m2": 1.99}, "PBEsol+SOC": {"lengths_scaled_by": 0.9989, "ballistic_conductance_along": {"[111]": {"in_quanta_of_2e2_over_h": 6.14, "per_area_of_the_cross_section_per_fOhm_m2": 0.249, "the_bulk's_per_fOhm_m2": 0.311, "over_the_bulk's": 0.802, "quanta_with_the_chemical_potential_shifted_by_eV": {"-0.2": 6.66, "-0.1": 7.68, "+0.1": 5.26, "+0.2": 6.36}, "conductivity_over_the_bulk's_if_all_states_had_one_lifetime": 0.189}}, "density_of_states_at_the_chemical_potential_per_eV_and_atom_of_the_conductor": 0.511, "the_bulk's_density_of_states": 0.198}}, "agreement_on_the_conductance_per_area": {"[111]": {"range_across_methods_as_percent_of_their_mean": 44, "it_is": "above the bulk's in some methods, and below it in others"}}, "inside_the_wire": {"about": "In r²SCAN. The shares of the conductance along [111] weigh each state by its projections on the atoms' spheres, which favour d orbitals.", "a_bond_joins_atoms_of_the_ideal_cut_within_A": 3.11, "percent_of_the_bulk's_bonds_lost": 16, "mean_change_in_a_bond's_length_percent": -0.7, "widest_distance_across_between_nuclei_A": 14.4, "percent_of_atoms_that_lost_a_bond": 49, "percent_of_the_conductance_on_those": 69}, "structure_in_r²SCAN": {"repeat_A": [[5.1858, 0.0, 0.0]], "currents'_directions": {"[111]": [1.0, 0.0, 0.0]}, "atoms_A": [["Ir", 0.0, 6.425, 11.128], ["Al", 2.593, 6.425, 11.128], ["Ir", 3.448, 7.626, 13.209], ["Ir", 1.738, 5.224, 9.048], ["Al", 0.853, 7.636, 13.225], ["Al", 0.853, 7.636, 9.032], ["Ir", 1.738, 8.827, 11.128], ["Ir", 1.738, 5.224, 13.209], ["Ir", 3.448, 7.626, 9.048], ["Al", 4.333, 8.846, 11.128], ["Al", 4.333, 5.214, 9.032], ["Ir", 3.448, 4.023, 11.128], ["Al", 4.333, 5.214, 13.225], ["Al", 0.853, 4.004, 11.128], ["Ir", 0.0, 6.425, 15.288], ["Ir", 0.0, 6.425, 6.969], ["Ir", 0.0, 10.028, 13.208], ["Ir", 0.0, 2.822, 9.048], ["Al", 2.593, 10.076, 13.236], ["Al", 2.593, 6.425, 15.344], ["Al", 2.593, 6.425, 6.912], ["Ir", 0.0, 10.028, 9.048], ["Ir", 0.0, 2.822, 13.208], ["Al", 2.593, 10.076, 9.02], ["Al", 2.593, 2.774, 13.236], ["Al", 2.593, 2.774, 9.02], ["Ir", 1.685, 8.809, 15.258], ["Ir", 3.501, 4.041, 6.999], ["Ir", 3.501, 11.193, 11.128], ["Ir", 3.501, 4.041, 15.258], ["Ir", 1.685, 8.809, 6.999], ["Al", 4.279, 8.847, 15.323], ["Al", 0.907, 4.003, 15.323], ["Al", 4.279, 8.847, 6.933], ["Al", 0.907, 4.003, 6.933], ["Ir", 1.685, 1.657, 11.128], ["Al", 0.907, 11.269, 11.128], ["Al", 4.279, 1.581, 11.128], ["Ir", 3.426, 7.592, 17.355], ["Ir", 1.76, 5.258, 17.355], ["Ir", 1.76, 5.258, 4.902], ["Al", 0.829, 7.623, 17.583], ["Ir", 3.426, 11.233, 15.252], ["Ir", 3.426, 7.592, 4.902], ["Ir", 1.76, 1.617, 7.005], ["Al", 0.829, 11.416, 15.393], ["Al", 0.829, 7.623, 4.674], ["Al", 4.357, 5.227, 4.674], ["Ir", 1.76, 12.4, 13.231], ["Ir", 1.76, 1.617, 15.252], ["Al", 4.357, 5.227, 17.583], ["Al", 0.829, 11.416, 6.864], ["Ir", 1.76, 12.4, 9.026], ["Ir", 3.426, 11.233, 7.005], ["Ir", 3.426, 0.45, 13.231], ["Ir", 3.426, 0.45, 9.026], ["Al", 4.357, 12.613, 13.318], ["Al", 4.357, 12.613, 8.938], ["Al", 4.357, 1.434, 15.393], ["Al", 0.829, 0.237, 8.938], ["Al", 4.357, 1.434, 6.864], ["Al", 0.829, 0.237, 13.318], ["Ir", -0.005, 9.968, 17.265], ["Ir", 0.005, 2.882, 4.992], ["Al", 2.566, 10.024, 17.363], ["Ir", 0.005, 2.882, 17.265], ["Ir", -0.005, 9.968, 4.992], ["Al", 2.619, 2.826, 4.894], ["Ir", 0.005, 13.511, 11.128], ["Ir", -0.005, -0.661, 11.128], ["Al", 2.619, 2.826, 17.363], ["Al", 2.566, 10.024, 4.894], ["Al", 2.619, 13.624, 11.128], ["Al", 2.566, -0.774, 11.128]]}, "run_times": ["r²SCAN relaxation of a bulk crystal, in VASP, 2 runs (2 atoms): 14 to 30 s each on 16 vCPUs (AMD EPYC, Intel Xeon).", "r²SCAN bands of a bulk crystal, in VASP (2 atoms): 259 s on 16 vCPUs (AMD EPYC).", "PBEsol relaxation of a bulk crystal, in VASP, 2 runs (2 atoms): 6 to 9 s each on 16 vCPUs (AMD EPYC, Intel Xeon).", "PBEsol bands of a bulk crystal, in VASP (2 atoms): 107 s on 16 vCPUs (AMD EPYC).", "RPBE relaxation of a bulk crystal, in VASP, 2 runs (2 atoms): 5 to 11 s each on 16 vCPUs (Intel Xeon).", "RPBE bands of a bulk crystal, in VASP (2 atoms): 81 s on 16 vCPUs (AMD EPYC).", "PBEsol bands with spin–orbit coupling of a bulk crystal, in VASP (2 atoms): 202 s on 16 vCPUs (Intel Xeon).", "PBEsol relaxation of a wire, in VASP, 2 runs (74 atoms): 2,373 to 3,695 s each on 32 vCPUs (AMD EPYC, Intel Xeon).", "r²SCAN relaxation of a wire, in VASP (74 atoms): 1,758 s on 32 vCPUs (Intel Xeon).", "r²SCAN single point of a wire, in VASP, 2 runs (74 atoms): 3,422 to 4,034 s each on 32 vCPUs (AMD EPYC).", "r²SCAN bands of a wire, in VASP (74 atoms): 13,561 s on 32 vCPUs (AMD EPYC).", "r²SCAN single point of a bulk crystal, in VASP (2 atoms): 53 s on 16 vCPUs (AMD EPYC).", "PBEsol bands of a wire, in VASP (74 atoms): 5,502 s on 32 vCPUs (Intel Xeon).", "PBEsol single point of a bulk crystal, in VASP (2 atoms): 33 s on 16 vCPUs (AMD EPYC).", "RPBE bands of a wire, in VASP (74 atoms): 6,981 s on 32 vCPUs (Intel Xeon).", "RPBE single point of a bulk crystal, in VASP (2 atoms): 32 s on 16 vCPUs (AMD EPYC).", "PBEsol bands with spin–orbit coupling of a wire, in VASP (74 atoms): 22,085 s on 32 vCPUs (AMD EPYC)."]}